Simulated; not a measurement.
{"material": "rock-salt CaO, stress-free", "wanted": "its permittivity, soft modes and gap, as a capacitor's dielectric", "series": ["rock-salt MO, stress-free: M changes"], "method": "Plane-wave PAW DFT in VASP 6.6.1 (a patched build, r10), at 0 K and without spin, in a neutral periodic cell, Ca₈O₈. It has a cutoff of 600 eV, mostly the GW potentials, a correction for Pulay stress, and 32 k-points, moved a quarter of a step off Γ. The learned potential PET-MAD searched for distortions from 34 shaken starts, and PBEsol relaxed its lowest minimum. Each functional relaxed the atoms and the lattice itself, and went on downhill wherever a vibration at Γ was unstable, alone or with a strain, whose stiffness was taken from the learned potential. So only distortions with this cell's period were tried. Force constants are by central differences: along all 45 directions in PBEsol, and along the soft and polar ones (3 in r²SCAN+rVV10 and 3 in the LDA) in the others, with PBEsol's between the rest. Optical permittivities and Born charges are by perturbation theory, which VASP doesn't have for meta-GGAs. So each permittivity that is labelled r²SCAN+rVV10 has that functional's structure and forces, but PBEsol's optical part and Born charges on that structure. For fields of 1 MV/cm, the atoms are relaxed at fixed strain under the field's forces on their zero-field Born charges, with the symmetry that the field leaves. Gaps are on a finer mesh through Γ. A hybrid's is for the r²SCAN+rVV10 structure, as PBEsol's gap there plus the hybrid's change from it on a coarse mesh. The dielectric-dependent hybrid is PBE0 with its share of exact exchange set to 1 over PBEsol's mean optical permittivity there. G₀W₀'s gap is likewise PBEsol's plus its change, from PBEsol's orbitals in the primitive cell, with full-frequency screening and the basis extrapolated from cutoffs of 250 and 400 eV.", "definitions": "Permittivities are relative and at fixed strain, for one domain with classical ions at 0 K, and have no part from moving walls, hopping defects or carriers. a, b and c are the conventional axes of the ideal rock-salt structure, as this cell deforms them. Where it shears them, values along a, b and c are along the three perpendicular directions that lie nearest to them. A mean is a third of the trace. A numerical range is for every force constant being 0.1 eV/Å² stiffer or softer, and a permittivity is given as over a value where a direction that carries a dipole is too flat to resolve. The permittivity between two fields is the change in electric displacement over the change in field, each applied to the relaxed cell. An axis's soft mode is the lowest transverse vibration that gives at least a tenth of the ions' permittivity along it, or else the one that gives most. Where several give about a tenth, a slight change in the forces can change which that is. A negative frequency is an imaginary one. A polar distortion is one that allows a polarisation which the ions on their ideal sites wouldn't, and may be only a dopant's off-centring. Shifts are from the nearest ideal sites, less the anions' mean shift. Their polarisation has no part from the electrons, and includes that of the atoms that move around a dopant or vacancy, which isn't ferroelectricity. Space groups hold within 0.012 Å, and coordinations are Hoppe's effective ones. A cell's framework is the bonds of the cations on Ca's sites, up to 1.3 times each one's mean length. The cell counts as its phase while it keeps most of the ideal framework's bonds, gains few others, and keeps roughly its shape, so it may be tilted, distorted, or rebuilt around a dopant.", "known_errors": ["Against measurements, where the first method is judged by marks that were set beforehand. In these checks alone, a cell with any polar distortion counts as having a 1/ε of 0, since none of the measured crystals is ferroelectric.", "1/ε of rock-salt oxides at room temperature, in r²SCAN+rVV10, PBEsol and the LDA: 4 values are off by a mean 20%, 32% and 29%, or with signs −18%, −32% and −27% (mark 20%). That passes.", "1/ε between undoped oxides or their axes, in r²SCAN+rVV10, PBEsol and the LDA: 20 changes are off by 23%, 24% and 26% of their mean size (mark 50%); the sign is right in 20, 20 and 20 of 20 (mark 80%). That passes. Scored again afterwards, with each polar cell's own permittivity: 20 changes are off by 24%, 26% and 26% of their mean size; the sign is right in 20, 19 and 20 of 20.", "The permittivity in a field has no check against measurements for such oxides.", "Undoped oxides' soft modes at room temperature, in r²SCAN+rVV10, PBEsol and the LDA: 11 values are off by a mean 17%, 27% and 15%, or with signs −14%, −27% and −9% (mark 15%). That misses.", "Undoped oxides' lattice constants at room temperature, in r²SCAN+rVV10, PBEsol and the LDA: 12 values are off by a mean 0.2%, 0.3% and 1.2%, or with signs −0.2%, −0.3% and −1.2% (mark 0.5%). That passes.", "Undoped oxides' optical permittivity, which for the first method is PBEsol's on its structure, in r²SCAN+rVV10, PBEsol and the LDA: 7 values are off by a mean 15%, 16% and 15%, or with signs 15%, 16% and 15% (mark 10%). That misses.", "Undoped oxides' gaps, mostly optical ones, in HSE06, the dielectric-dependent hybrid, r²SCAN+rVV10, PBEsol and the LDA: 18 values are off by a mean 8%, 6%, 29%, 42% and 40%, or with signs −2.6%, 3.0%, −29%, −42% and −40% (mark 10%); 11 changes are off by 38%, 20%, 38%, 48% and 43% of their mean size (mark 50%); the sign is right in 10, 11, 10, 9 and 10 of 11 (mark 80%). That passes.", "A finer k-mesh moved a soft mode's force constant by up to 0.1 eV/Å² in rutile, anatase and SrTiO₃, which is about 3% of a permittivity of 100, and 30% of one of 1,000. Equivalent axes can differ by as much. Four cases were repeated whole on finer meshes, which moved their gaps by under 1%.", "In the first 63 repeats in Quantum ESPRESSO, with other potentials, PBEsol's 1/ε differed by a median 3%. Soft crystals differed more: KTaO₃'s permittivity was about 330 here and 2,500 there, and BaO's 109 and 75.", "The learned potential slightly favours polar forms. Of the first 135 cells that were searched again from another seed, two ended lower, by 1 and 4 meV per formula unit. "], "static_permittivity_along_a_b_c": {"r²SCAN+rVV10": [14.2, 14.2, 14.2], "PBEsol": [15.7, 15.7, 15.7], "LDA": [14.9, 14.9, 14.9]}, "mean_static_permittivity": {"r²SCAN+rVV10": 14.2, "PBEsol": 15.7, "LDA": 14.9}, "optical_permittivity_along_a_b_c": {"PBEsol on the r²SCAN+rVV10 structure": [3.85, 3.85, 3.85], "PBEsol": [3.86, 3.86, 3.86], "LDA": [3.89, 3.89, 3.89]}, "along c (the most polarisable axis in PBEsol)": {"static_permittivity's_numerical_range": {"r²SCAN+rVV10": [14.0, 14.3], "PBEsol": [15.5, 15.9], "LDA": [14.7, 15.1]}, "permittivity_between_fields_of_±1_MV_per_cm": {"r²SCAN+rVV10": 14.2, "PBEsol": 15.7, "LDA": 14.9}, "polarisation_gained_in_each_field_uC_per_cm2": {"r²SCAN+rVV10": [1.17, 1.17], "PBEsol": [1.3, 1.3], "LDA": [1.23, 1.23]}, "energy_stored_in_each_field_J_per_cm3": {"r²SCAN+rVV10": [0.59, 0.59], "PBEsol": [0.65, 0.65], "LDA": [0.62, 0.62]}}, "soft_mode_along_a_b_c_per_cm": {"r²SCAN+rVV10": [291, 291, 291], "PBEsol": [273, 273, 273], "LDA": [291, 291, 291]}, "its_share_of_the_ions'_permittivity": {"r²SCAN+rVV10": [1.0, 1.0, 1.0], "PBEsol": [1.0, 1.0, 1.0], "LDA": [1.0, 1.0, 1.0]}, "the_cell's_lowest_and_highest_optical_vibration_per_cm": {"PBEsol": [179, 471]}, "gap_eV": {"r²SCAN+rVV10": 4.16, "PBEsol": 3.54, "LDA": 3.44, "HSE06": 5.34, "dielectric-dependent hybrid": 6.17, "G₀W₀": 6.41}, "dielectric-dependent_hybrid's_share_of_exact_exchange": 0.259, "space_group": {"r²SCAN+rVV10": "Fm-3m", "PBEsol": "Fm-3m", "LDA": "Fm-3m"}, "a_b_c_A": {"r²SCAN+rVV10": [4.777, 4.777, 4.777], "PBEsol": [4.764, 4.764, 4.764], "LDA": [4.706, 4.706, 4.706]}, "angles_deg": {"r²SCAN+rVV10": [90.0, 90.0, 90.0], "PBEsol": [90.0, 90.0, 90.0], "LDA": [90.0, 90.0, 90.0]}, "volume_per_formula_unit_A3": {"r²SCAN+rVV10": 27.25, "PBEsol": 27.03, "LDA": 26.06}, "mean_polar_shift_of_Ca_along_a_b_c_A": {"r²SCAN+rVV10": [0.0, 0.0, 0.0], "PBEsol": [0.0, 0.0, 0.0], "LDA": [0.0, 0.0, 0.0]}, "what_explains_them_in_r²SCAN+rVV10": {"by_element": {"Ca": {"mean_bond_A": 2.388, "shortest_bond_A": 2.388, "coordination": 6.0, "largest_shift_A": 0.0, "mean_PBEsol_born_charge_along_a_b_c_e": [2.36, 2.36, 2.36]}, "O": {"largest_shift_A": 0.0, "mean_PBEsol_born_charge_along_a_b_c_e": [-2.36, -2.36, -2.36]}}, "framework's_bonds": {"ideal": 48, "lost": 0, "new": 0}, "valence_edge": {"over_the_mean_potential_at_the_oxygen_cores_eV": 121.12, "elements'_shares": {"O": 0.99}}, "conduction_edge": {"over_the_mean_potential_at_the_oxygen_cores_eV": 125.28, "elements'_shares": {"Ca": 0.98}}}, "second_code": {"method": "PBEsol in Quantum ESPRESSO 7.5, with PseudoDojo's norm-conserving potentials at 100 Ry, on VASP's PBEsol structure and k-points. It has its own optical permittivity, Born charges and forces, with the ions free only along VASP's responses to fields. A negative inverse means that this structure is unstable there.", "1000_over_each_principal_static_permittivity": {"VASP": [63.6, 63.6, 63.6], "Quantum ESPRESSO": [63.5, 63.5, 63.5]}, "mean_optical_permittivity": {"VASP": 3.86, "Quantum ESPRESSO": 3.84}, "its_pressure_less_VASP's_GPa": -0.1}, "wholly_in_r²SCAN+rVV10": {"method": "The same structure and force constants, with r²SCAN+rVV10's own optical permittivity and Born charges, from finite fields on a k-mesh of their own. In tests in PBEsol, such meshes made the optical permittivity 2 to 3% too low.", "static_permittivity_along_a_b_c": [13.4, 13.4, 13.4], "optical_permittivity_along_a_b_c": [3.51, 3.51, 3.51]}, "r²SCAN+rVV10_structure": {"cell_A": [[4.777, 4.777, 0.0], [4.777, 0.0, 4.777], [4.777, 0.0, -4.777]], "fractional_positions": {"Ca": "0.0000 0.0000 0.5000; 0.0000 0.0000 0.0000; 0.0000 0.5000 0.0000; 0.5000 0.0000 0.0000; 0.5000 0.0000 0.5000; 0.0000 0.5000 0.5000; 0.5000 0.5000 0.0000; 0.5000 0.5000 0.5000", "O": "0.0000 0.2500 0.2500; 0.5000 0.2500 0.7500; 0.0000 0.2500 0.7500; 0.5000 0.7500 0.2500; 0.0000 0.7500 0.7500; 0.5000 0.2500 0.2500; 0.0000 0.7500 0.2500; 0.5000 0.7500 0.7500"}}, "run_times": ["a search with the learned potential PET-MAD, 2 runs (8 to 16 atoms): 27 to 34 s each on 16 vCPUs (AMD EPYC).", "PBEsol permittivity and Born charges by perturbation theory in Quantum ESPRESSO (16 atoms): 1,695 s on 16 vCPUs (AMD EPYC).", "PBEsol forces on displaced atoms in Quantum ESPRESSO, 3 runs (16 atoms): 514 to 687 s each on 16 vCPUs (AMD EPYC)."]}